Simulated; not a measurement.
{"formula": "BaBi2Mo4O16", "space_group": "C2/c", "property": "band gap", "method": {"name": "HSE06, without phonons or spin–orbit coupling, but for the values that name the coupling", "program": "dft"}, "notes": ["HSE06's band edges were sought on its k-mesh, at points where the ground state's bands lie at or near their edges, and where its own levels pointed to a narrower gap. So a place that symmetry doesn't fix is usually taken from those bands, and is only rough.", "The change that spin–orbit coupling makes to the gap is from HSE06 made self-consistent with it.", "HSE06's band edges weren't searched for again with the coupling, so its gap with that may really be narrower.", "Coordinates of k are in the reciprocal axes of the conventional cell."], "caution": "The crystal's structure or ground state is in some doubt; see the notes after the results.", "values": {"band_gap_eV": 4.05, "gap_type": "indirect, but nearly direct", "valence_top_at": "near k = (0.39, 0, 0.28)", "conduction_bottom_at": "near k = (0.44, 0.19, 0.2)", "least_direct_gap_eV": 4.06, "least_direct_gap_at": "near k = (0.41, 0.11, 0.23)", "band_gap_with_spin_orbit_eV": 3.74, "gap_type_with_spin_orbit": "direct, or nearly so", "least_direct_gap_with_spin_orbit_eV": 3.74}, "structure": {"cell": {"a": 5.324, "b": 12.87, "c": 19.54, "beta": 91.58}, "sites": [["Ba", "4e", 0, 0.0291, 0.25], ["Bi", "8f", 0.0023, 0.1489, 0.4615], ["Mo", "8f", 0.003, 0.2609, 0.8483], ["Mo", "8f", 0.0185, 0.4415, 0.0915], ["O", "8f", 0.1173, 0.4178, 0.3317], ["O", "8f", 0.1197, 0.1419, 0.8232], ["O", "8f", 0.1501, 0.3279, 0.049], ["O", "8f", 0.1645, 0.246, 0.5715], ["O", "8f", 0.2082, 0.307, 0.713], ["O", "8f", 0.2366, 0.149, 0.1368], ["O", "8f", 0.2351, 0.4856, 0.4641], ["O", "8f", 0.2455, 0.4578, 0.6063]], "relaxed_in": "r²SCAN", "starting_structure": "a calculated one from the Materials Project"}, "ground_state": {"method": "r²SCAN", "program": "dft", "energy_above_hull_meV_per_atom": 0, "band_gap_eV": 3.26, "band_gap_with_spin_orbit_eV": 3.01, "magnetic_order": "none"}, "notes_on_the_results": {"notes": ["At their nearest, the two edges' k-points lie 0.11 Å⁻¹ apart.", "The remaining notes are on the crystal's structure and ground state.", "The ground state's band edges weren't searched for again with spin–orbit coupling, so its gap with that may be too wide."], "on_the_method": {"known_error": "In our tests on 35 oxides of early transition metals to which it gave over 4 eV, HSE06's gap was always wider than the measured one, mostly an edge of absorption, by 1.0 eV on average."}}, "run_times": {"this_property": ["HSE06 single point with band energies, 2 runs (46 atoms, 12 k-points): 53 s (bands at 6 k-points) and 62 s (bands at 3 k-points) on 32 vCPUs.", "HSE06+SOC single point with band energies (46 atoms, 12 k-points, bands at 3 k-points): 5.8 min on 32 vCPUs (AMD EPYC).", "Together these used 4.1 vCPU-hours."]}}